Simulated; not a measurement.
{"formula": "PdAsSe", "space_group": "P2_13", "property": "surface energy and work function", "of": {"face": "(2 1 0)", "terminations": ["As, with half a plane of Pd at 0.38 Å, Se at 0.63 Å, Se at 0.76 Å and Se at 1.38 Å beneath it as cut", "Se, with half a plane of Pd at 0.91 Å and As at 1.35 Å beneath it as cut"]}, "method": {"name": "r²SCAN on a slab", "program": "dft", "known_error": "In our r²SCAN tests, work functions were 0.2 eV too low on average and up to 0.7 (37 faces of 16 crystals), and five elements' mean surface energies within 21% of measurement; compounds' are untested."}, "notes": ["The surface stress is rough: in our test on one face of a metal, it went from 0.8 to 1.9 N/m with the mesh and the thickness.", "The cut isn't flat, but goes round some atoms.", "The cut breaks 9.5 Pd–Se (2.62 Å) and 4.7 Pd–As (2.52 Å) bonds per nm², for the two new faces together.", "The slab's two sides differ, so its energy and stress are their means, and any pair of numbers is in the order of the terminations.", "The slab is bare and stoichiometric. A learned potential (PET-OMat) chose its cut and starting positions, from which r²SCAN relaxed it, with its middle held. A reconstruction may have been missed, and no other thickness was tried."], "caution": "The crystal's structure or ground state is in some doubt; see the notes after the results.", "values": {"mean_surface_energy_J_per_m2": 0.72, "work_function_eV": [5.09, 5.07], "mean_tensile_surface_stress_averaged_over_directions_N_per_m": 1.3, "outer_atoms_move_out_from_slab_middle_A": [{"As": -0.28}, {"Se": 0.02}]}, "structure": {"cell": {"a": 6.142}, "sites": [["Pd", "4a", 0.2422, 0.2422, 0.2422], ["As", "4a", 0.6348, 0.6348, 0.6348], ["Se", "4a", 0.8628, 0.8628, 0.8628]], "relaxed_in": "r²SCAN", "starting_structure": "a measured one from the Crystallography Open Database", "slab": {"atoms": 48, "thickness_A": 11.0, "surface_cell": {"a": 6.14, "b": 13.73, "gamma": 90.0}}}, "ground_state": {"method": "r²SCAN", "program": "dft", "energy_above_hull_meV_per_atom": 0, "magnetic_order": "none"}, "notes_on_the_results": {"notes": ["Another cut of this face gives 0.73 J/m², as the mean of its two sides.", "Another cut of this face gives 0.75 J/m².", "The remaining notes are on the crystal's structure and ground state.", "Learned potentials relaxed some other structures of this formula and put them higher, and DFT didn't calculate them, so one may still be lower."]}, "run_times": {"this_property": ["The learned potential PET-OMat, first guess at the structure, which DFT may not use (12 atoms): 8 s on 4 vCPUs (AMD EPYC).", "The learned potential PET-OMat, screening and relaxations of candidate slabs, 3 runs (at most 112 atoms): from 81 s (1 face) to 3.2 min (8 faces) on 16 vCPUs (AMD EPYC), summing to 6.6 min.", "r²SCAN relaxation in a fixed cell (24 atoms, 36 k-points, cell with vacuum, 5 steps): 3.5 min on 4 vCPUs (Intel Xeon Gold 6455B).", "r²SCAN single point, 2 runs: 85 s (12 atoms, 891 k-points) and 5.3 min (24 atoms, 81 k-points, cell with vacuum) on 4 vCPUs.", "r²SCAN relaxation in a fixed cell, 4 runs (cell with vacuum): from 84 s (36 atoms, 30 k-points, 4 steps) to 3.4 min (48 atoms, 18 k-points, 7 steps) on 16 vCPUs (AMD EPYC), summing to 9.6 min.", "r²SCAN single point, 5 runs: from 53 s (12 atoms, 945 k-points) to 2.6 min (48 atoms, 36 k-points, cell with vacuum) on 16 vCPUs (AMD EPYC), summing to 9.3 min.", "r²SCAN single point (12 atoms, 864 k-points): 1.8 min on 4 vCPUs (AMD EPYC).", "Together these used 7.6 vCPU-hours.", "These runs were for 5 cuts of its faces together."]}}